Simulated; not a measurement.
{"formula": "Mg2TaVO6", "space_group": "R3", "property": "spontaneous polarisation and its reversal", "method": {"name": "r²SCAN+U (U = 1 eV on V), by the Berry phase along a path from a relaxed non-polar structure, at 0 K", "program": "The DFT code, with our own scripts for that structure, the path, the branch and the barrier", "known_error": "In our tests on 22 ferroelectric phases, the polarisation at 0 K was typically 28% from the one measured at finite temperature and usually too high, by half or more in all five with barriers under 5 meV per atom. At worst it was 6.6 times the measured one in SrBi₂Ta₂O₉ and 3.5 times in Sn₂P₂S₆, or 1.9 and 2.3 times other published values, which we took up only after seeing those misses. No measurement tests the barrier or the field."}, "notes": ["The polarisation is the change from the reference, a non-polar structure halfway to the reversed crystal, on the one branch that the Berry phase follows over 10 points of a path from there to the crystal, which are interpolated and not relaxed. It is the charge that this route carries, and one that moves other atoms, or turns whole molecules, can give another size or the opposite sign.", "The shifts of the crystal's sites run from the reference to the crystal, and are measured from the mean of the O atoms.", "References were sought only in the cell of the crystal's magnetic order. An antipolar order that needs a larger cell wasn't tried, and could lie far lower, even below the crystal.", "The values leave out spin–orbit coupling.", "The remaining notes are on the crystal's structure and ground state.", "In our tests on oxides, the gap in r²SCAN with a U missed measured ones by 0.5 eV on average, and was about as often too wide as too narrow.", "r²SCAN+U can choose the wrong magnetic order, or give one to a crystal that really has none."], "caution": "Some of these results are doubtful; see the notes after them.", "structure": {"cell": {"a": 5.14, "c": 13.871}, "sites": [["Mg", "3a", 0, 0, 0], ["Mg", "3a", 0, 0, 0.4962], ["Ta", "3a", 0, 0, 0.207], ["V", "3a", 0, 0, 0.7078], ["O", "9b", 0.0398, 0.3482, 0.2744], ["O", "9b", 0.0426, 0.6855, 0.776]], "relaxed_in": "r²SCAN+U (U = 1 eV on V)", "starting_structure": "a calculated one from the Alexandria database"}, "values": {"spontaneous_polarisation_μC_per_cm2": 75.7, "switching_barrier_upper_bound_meV_per_atom": 63.7, "polar_well_depth_upper_bound_meV_per_atom": null, "ideal_switching_field_upper_bound_MV_per_cm": null, "its_components_along_the_axes_μC_per_cm2": {"c": 75.7}, "quanta_between_branches_μC_per_cm2": {"c": 210}, "shifts_along_the_polarisation_Å": {"Mg1": 0.2, "Mg2": 1.36, "Ta": 0.21, "V": 0.22, "O1": -0.08, "O2": 0.08}, "reference_band_gap_eV": 1.5, "reference_energy_above_the_crystal_meV_per_atom": null, "reference_structure": {"space_group": "R-3", "cell": {"a": 5.178, "c": 13.93}, "sites": [["Mg", "6c", 0, 0, 0.2064], ["Ta", "3a", 0, 0, 0], ["V", "3b", 0, 0, 0.5], ["O", "18f", 0.0181, 0.3802, 0.7551]]}}, "ground_state": {"method": "r²SCAN+U", "program": "dft", "energy_above_hull_meV_per_atom": 32, "magnetic_order": "antiferromagnetic"}, "notes_on_the_results": {"notes": ["Relaxed with its symmetry held, the reference came out 30.8 meV per atom above the crystal. It is given with its own axes, origin and order of sites.", "The path has a hump, 48% of the way from the crystal to the reference. It may be far smaller or absent on a better path, and another route could be easier. Without the hump, the barrier would be the reference's own height.", "The ideal field, which is too unsure to be given as a value, came out as at most 46.0 MV/cm, from the path's steepest slope of the energy against the polarisation, with the whole crystal turning over at once. Real crystals switch at far lower fields, by moving the walls between domains, if they don't break down first.", "The path has a gap at every point that was calculated.", "With a U this crystal's electrons have several states, which weren't searched again in the reference. That could therefore lie lower, so its energy, the well's depth and the field aren't given as values. Where a reference slides back into the crystal, it is relaxed again from a symmetric filling of the orbitals, which can leave it tens of meV per atom too high."]}, "run_times": {"this_property": ["r²SCAN+U relaxation (20 atoms, 60 k-points, spin-polarised, 8 steps): 26 s on 16 vCPUs (AMD EPYC).", "r²SCAN+U single point (20 atoms, 196 k-points, spin-polarised): 28 s on 16 vCPUs (AMD EPYC).", "r²SCAN+U single point with band energies, 2 runs (20 atoms, 196 k-points, spin-polarised): 32 s (bands at 21 k-points) and 48 s (bands at 133 k-points) on 16 vCPUs (AMD EPYC).", "r²SCAN+U single point with Berry-phase polarisation, 12 runs (20 atoms, 120 k-points, spin-polarised): 17 to 26 s each on 16 vCPUs (AMD EPYC), summing to 4.5 min.", "Together these used 1.8 vCPU-hours."]}}